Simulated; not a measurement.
{"formula": "C15H15NO8", "space_group": "P-1", "property": "point defect", "of": {"defect": "S on O's site", "site": ["O", "2i", 0.2399, 0.1785, 0.4592]}, "method": {"name": "r²SCAN+rVV10 supercell at one k-point, searched from several starting structures in PBEsol, corrected for its size, and set against HSE06's band edges", "program": "VASP 6.6.1, with our DFT code for the band edges and the permittivity, and pydefect 0.10.1 for the correction"}, "notes": ["An electron that might trap itself beside it wasn't sought. Only the nearest neighbours are listed, so longer bonds may be left out.", "The remaining notes are on the crystal's structure and ground state.", "In a crystal of molecules, the gap in r²SCAN+rVV10 was typically 35 to 45% narrower than by G₀W₀ in our tests."], "caution": "Some of these results are doubtful; see the notes after them.", "values": {"stable_charges": null, "transition_levels": null, "formation_energy_with_fermi_level_at_valence_band_top_eV": null, "formation_energy_with_fermi_level_in_mid_gap_eV": null}, "structure": {"cell": {"a": 7.743, "b": 7.926, "c": 13.184, "alpha": 75.27, "beta": 75.21, "gamma": 70.94}, "sites": [["C", "2i", 0.0392, 0.0692, 0.2931], ["C", "2i", 0.0874, 0.9782, 0.1975], ["C", "2i", 0.1071, 0.752, 0.888], ["C", "2i", 0.1365, 0.6329, 0.9923], ["C", "2i", 0.144, 0.5341, 0.656], ["C", "2i", 0.1679, 0.8227, 0.6895], ["C", "2i", 0.171, 0.4119, 0.5912], ["C", "2i", 0.2009, 0.6928, 0.6156], ["C", "2i", 0.2184, 0.7198, 0.7949], ["C", "2i", 0.2546, 0.4504, 0.4848], ["C", "2i", 0.2828, 0.7288, 0.5079], ["C", "2i", 0.2948, 0.8836, 0.1625], ["C", "2i", 0.31, 0.6078, 0.4416], ["C", "2i", 0.3314, 0.3818, 0.0843], ["C", "2i", 0.3964, 0.1269, 0.8454], ["H", "2i", 0.0203, 0.7892, 0.1594], ["H", "2i", 0.0704, 0.9664, 0.3637], ["H", "2i", 0.0786, 0.5055, 0.7394], ["H", "2i", 0.1262, 0.1598, 0.2794], ["H", "2i", 0.1284, 0.2889, 0.6227], ["H", "2i", 0.2239, 0.3116, 0.1141], ["H", "2i", 0.253, 0.9169, 0.6521], ["H", "2i", 0.3259, 0.8522, 0.4758], ["H", "2i", 0.3444, 0.6086, 0.7965], ["H", "2i", 0.3328, 0.4572, 0.1422], ["H", "2i", 0.3252, 0.0688, 0.8082], ["H", "2i", 0.3762, 0.6321, 0.3585], ["H", "2i", 0.356, 0.2746, 0.8244], ["H", "2i", 0.3665, 0.0867, 0.9321], ["H", "2i", 0.4665, 0.2875, 0.0635], ["O", "2i", 0.0198, 0.649, 0.0742], ["O", "2i", 0.0164, 0.1422, 0.7825], ["O", "2i", 0.0535, 0.111, 0.101], ["O", "2i", 0.2399, 0.1785, 0.4592], ["O", "2i", 0.2967, 0.5052, 0.9857], ["O", "2i", 0.3447, 0.7684, 0.108], ["O", "2i", 0.3636, 0.3502, 0.3243], ["O", "2i", 0.4069, 0.9457, 0.1948], ["N", "2i", 0.288, 0.3178, 0.4182]], "relaxed_in": "r²SCAN+rVV10", "starting_structure": "a measured one from the Crystallography Open Database"}, "ground_state": {"method": "r²SCAN+rVV10", "program": "our DFT code", "energy_above_hull_meV_per_atom": 325, "magnetic_order": "none"}, "notes_on_the_results": {"notes": ["Charges from +2 to −2 were calculated, in a supercell of 156 atoms whose images lie 9.1 Å apart. There, at one mean-value k-point, away from Γ, VASP relaxed 17 defect structures with PBEsol, and then, with r²SCAN+rVV10, the best at each charge that the defect held. A relaxation stops, often at its first step in the second functional, once it is predicted to gain under 4 meV more in the first or 8 meV in the second, and that gain is counted. One that runs out of steps may have up to 50 meV left. The size correction (after Kumagai and Oba) uses a static permittivity of 2.9 to 3.7 by axis. Of three sites it is on the one that is lowest at a charge of 0, by 0.22 and 1.05 eV in PBEsol. Its other charges were started only there, and on another site its levels may differ. Of the eight sites that O has, only three were calculated.", "The band edges are HSE06's, by our DFT code, 3.3 eV apart. Aligned by the mean electrostatic potential, HSE06's valence-band top lies 0.51 eV below r²SCAN+rVV10's, and its conduction-band bottom 0.45 eV above r²SCAN+rVV10's, whose gap is 2.30 eV with the supercell's settings. Unless it is said below, a deep level stays put while those edges move, so its depth changes by that edge's shift.", "The defect's levels aren't settled, since at a charge of +2 and −1 a run didn't finish or didn't settle.", "The study goes on without counting those runs of the defect, so none of the numbers below is settled. That leaves no calculated state at a charge of +2 and −1, though one there may be stable. It may lie far lower, so any formation energy below may be far too high, and any charge beyond those that were calculated is a guess. The states that are counted give no level in the gap.", "At a charge of 0, it has 1 N at 1.64 Å, where O had 1 N at 1.23 Å, and lies 0.4 Å off the site.", "Formation energy, not settled: −0.22 eV with the Fermi level in mid-gap (−0.22 eV at the valence-band top and −0.22 eV at the conduction-band bottom), with chemical potentials, counted from the elements at 0 K, of 0.00 eV for S and −2.08 eV for O, in equilibrium with elemental C, elemental S, solid H₂O from the Materials Project, solid NH₄HCO₃ from the Materials Project and solid CO₂ from the Materials Project. By these energies the crystal can't form from H₂, N₂ and O₂ at 1000 K and 1 bar (−0.71 eV for H, −1.03 eV for N and −1.10 eV for O), so, of the growths that its competing phases allow, the one that needs the least of those gases is taken, whether or not it is the best. Where the energy is below zero, the defect would form until it had moved the Fermi level. These energies put the crystal 325 meV per atom above its competing phases of other formulas, so it is taken as level with them, which narrows the chemical potentials' range or fixes them.", "At a charge of +2 at least one starting structure didn't settle, or rearranged the whole cell, and is left out."], "on_the_method": {"known_error": "This sort of defect wasn't checked systematically, but donors' levels deeper than 0.1 eV were 0.4 eV from measured ones on average, and anion vacancies' 0.6 eV; formation energies were 0.5 eV off for Schottky and Frenkel pairs, nearly all in halides, and a like calculation of neutral oxygen vacancies was 0.8 eV off."}}, "run_times": {"this_property": ["Our DFT code, r²SCAN single point, 2 runs (78 atoms): 13 s (18 k-points) and 26 s (75 k-points) on 16 vCPUs.", "Our DFT code, r²SCAN single point with band energies, 3 runs (78 atoms): from 31 s (18 k-points, bands at 60 k-points) to 48 s (18 k-points, bands at 96 k-points) on 16 vCPUs (Intel Xeon), summing to 2.0 min.", "Our DFT code, HSE06 single point with band energies (78 atoms, 12 k-points, bands at 3 k-points): 6.3 min on 32 vCPUs (Intel Xeon).", "Our DFT code, r²SCAN DFPT Γ-point phonons, permittivity and Born charges with their ground state (78 atoms, 24 k-points, further k-points of its own for the field's response): 11 min on 16 vCPUs (Intel Xeon).", "pydefect, finite-size charge corrections, 13 runs: 2 to 3 s each on 4 vCPUs (Intel Xeon), summing to 28 s.", "Its runs, timed or not, include those on the perfect crystal, and any on an element, but not those behind its hull of competing phases."]}}